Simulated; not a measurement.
{"property": "adsorption energy", "adsorbate": "CF", "adsorbate_name": "carbon monofluoride", "adsorbate_formula": "CF", "surface": "Ir(111), with a quarter layer of O in fcc hollows (2×2)", "series": ["Adsorption of CFx on Ir(111), with a quarter layer of O in fcc hollows (2×2), changing the number of F"], "definition": "The energy of the slab with one adsorbate, less those of the relaxed clean slab and the free adsorbate, so that a negative one means binding. It has no zero-point, thermal or spin–orbit term.", "method": "Plane-wave PAW DFT, with a dipole correction and Gaussian smearing of 0.2 eV, extrapolated to none. r²SCAN+rVV10 relaxed the slabs at a cutoff of 570 eV with a shifted 2×2 mesh, and their energies are single points with a shifted 3×3 mesh. rev-vdW-DF2, vdW-DF2 and RPBE each relaxed the lowest structure and its references again, with no search of its own (so a looser form may be lower in it) and with the slab scaled to its own lattice, at 510 eV (570 for vdW-DF2). The free adsorbate is in a box, at Γ with 0.01 eV of smearing. The DFT code's cutoffs are the middle of a smooth edge, and its single points have its search for lower electronic states. The slab's runs have no spin, and that with the adsorbate was tested for a magnetic state.", "slab": "The slab was cut from the bulk crystal, with 4 atomic layers. The lowest 2 are held at the bulk's places. Its cell has 64 Ir and 4 O, and one adsorbate on one side, which is 0.98 per nm².", "search": "The learned potential PET-MAD with D3 and another learned potential proposed poses from 208 starts and 24 further moves. DFT took a few steps in 13 trials, and went on to relax 6. The search was for the whole molecule, and didn't look for its reactions, whose products may lie much lower. Starts were put in contact, so a barrier may lie between the gas and a structure here.", "known_errors": "This sort of face wasn't checked against measurements. On others r²SCAN+rVV10 mostly bound small adsorbates too strongly, with mean errors of 23% for atoms, radicals and CO on bare metals, 31% for other molecules there and 41% on bare conducting compounds. Against the RPA on its own structures, on Cu, Ru, Mo and TiN, r²SCAN+rVV10 bound molecules more strongly by 0.42 eV on average (44%, in 38 cases), and atoms and radicals by 0.45 eV (12%, in 17). rev-vdW-DF2 did so by 21% and 13%. In 70 random cases, two searches that were at least as thorough as this one differed by over 0.05 eV in five (by up to 1.2 eV, or about 50%), and in a sixth only one of them found a minimum with the molecule whole. So a lower structure is missed in a few per cent or more. In 25 cases, 1.3 to 2 times the area moved the energy by 0.02 eV on average (1%), and 0.19 at most. On ten metallic faces two more held layers moved CO's and O's energies by 0.06 eV on average (2%), and by 0.13 at most. ", "adsorption_energy_eV": {"r²SCAN+rVV10": -5.55, "rev-vdW-DF2": -5.42, "vdW-DF2": -4.55, "RPBE": -4.99}, "agreement": "The 4 functionals agree on the sign. They span 1.00 eV, or 18% of r²SCAN+rVV10's value.", "lower_product_from_another_start": {"about": "So in r²SCAN+rVV10 the whole adsorbate is at best metastable. The barrier to this wasn't calculated and may be high, and other products may lie lower.", "binding": "It is split into CO (with O from the slab, bonded to the surface's Ir) and F (bonded to the surface's Ir). Within the adsorbate 1 C–F bond opened. Within the slab 3 Ir–O bonds opened.", "energy_from_the_same_zero_eV": {"r²SCAN+rVV10": -6.25, "rev-vdW-DF2": -6.08, "vdW-DF2": -5.64, "RPBE": -5.77}}, "in_r²SCAN+rVV10": {"geometry": {"about": "A bond here is a distance within 0.4 Å of the sum of two covalent radii, or 0.3 Å with H.", "binding": "Its C is bonded to 1 Ir and 1 O of the surface. Within the slab 2 Ir–O bonds opened.", "bonds_to_the_surface": {"adsorbate C to surface Ir": {"ang": [1.96], "bond_index_ICOBI": [0.79]}, "adsorbate C to surface O (which had bonds to 3 Ir)": {"ang": [1.25], "bond_index_ICOBI": [1.51]}}, "height_of_its_lowest_C_over_the_outermost_O_ang": 0.42, "its_most_changed_bonds_free_and_adsorbed_ang": {"C–F": [[1.275, 1.322]]}, "largest_move_in_the_slab_but_for_H_ang": {"O": 1.9}, "shortest_distance_to_its_periodic_images_ang": 10.16}, "parts_of_the_energy_eV": {"straining_the_slab": 2.6, "straining_the_adsorbate": 0.04, "joining_the_two_in_those_shapes": -8.19}, "rVV10's_term_within_the_whole_eV": -0.17, "bader_charges_e": {"net_on_the_adsorbate's_atoms": 0.78, "at_its_closest_bonds_before_and_after": {"surface Ir": [-0.06, 0.08], "adsorbate C": [0.68, 1.43], "surface O (which had bonds to 3 Ir)": [-0.83, -1.13]}}, "dipole_of_the_free_adsorbate_debye": 0.84, "work_function_clean_and_covered_eV": [5.76, 5.89], "d_band_centre_of_the_clean_site_from_the_fermi_level_eV": {"Ir": -2.27}, "moments_muB": {"free_adsorbate": 1.0, "clean_slab": 0.0, "slab_with_the_adsorbate": 0.0, "of_which_on_the_adsorbate_by_hirshfeld": 0.0}, "vibrations": {"about": "Harmonic and unscaled. The slab is fixed but for atoms bonded to the adsorbate (unless 6.5 or more times as heavy as their partner), so some modes are partly the slab's. The zero-point change is with all of it fixed. The adsorbed list has only modes with over 12% of their kinetic energy on the adsorbate. Modes against the surface are rough, and those under 100 cm⁻¹ aren't listed.", "free_per_cm": [1294], "adsorbed_per_cm": [1450, 1156, 733, 563, 387, 289, 175, 145], "change_of_zero_point_energy_on_adsorption_eV": 0.15}, "other_relaxed_structures": [{"binding": "Its C is bonded to 3 Ir of the surface, in a hollow with no atom of the next layer beneath it.", "closest_bonds": ["adsorbate C to surface Ir, 1.97 Å", "adsorbate C to surface Ir (which had 1 O among its neighbours), 2.03 Å"], "energy_from_the_same_zero_eV": -5.1}], "structure": {"about": "In Å, from the slab's nearest atom, with z along the outward normal.", "cell_ang": [[10.844, 0.0, 0.0], [-5.422, 9.391, 0.0], [0.0, 0.0, 25.0]], "adsorbate": ["C -0.62 -1.06 -0.19", "F -0.99 -1.70 0.91"], "nearest_atoms_of_the_slab": ["O 0.00 0.00 0.00", "Ir -0.99 -1.72 -2.00", "Ir 0.35 0.61 -2.08", "Ir -2.39 0.65 -2.09", "Ir 1.73 -1.78 -2.15", "O -3.75 -0.19 -0.81", "O -1.04 -4.88 -0.82", "Ir 0.37 -4.09 -2.06", "Ir -3.74 -1.80 -2.05", "Ir -2.43 -4.06 -2.04", "Ir 3.06 0.61 -2.13"]}}, "as_the_other_functionals_relaxed_it": {"rev-vdW-DF2": {"lattice_longer_by_percent": 0.6, "bond_from_its_C_to_Ir_ang": 1.97}, "vdW-DF2": {"lattice_longer_by_percent": 4.0, "bond_from_its_C_to_O_ang": 1.24}, "RPBE": {"lattice_longer_by_percent": 1.4, "bond_from_its_C_to_Ir_ang": 1.98}}, "orbital_levels_from_the_vacuum_eV": {"about": "An empty level within 1.2 eV of the vacuum is left out.", "r²SCAN+rVV10": {"free_adsorbate": {"highest_filled": -5.08, "lowest_empty": -3.77}}}, "runs_below": "They are those on the slab with its adsorbate, and any that ran out of memory. The references' had like inputs, and are left out with their warnings. The first steps were stopped after six on purpose, which the DFT code can call a failure.", "run_times": ["relaxations with a learned potential, and not DFT (70 atoms): 20 s on one shared H100.", "search for poses with the learned potential PET-MAD-S 1.6.0 and D3 (70 atoms): 465 s on 16 vCPUs (Intel Xeon).", "r²SCAN+rVV10 first steps from several poses in the DFT code, 4 runs (70 atoms): 446 to 848 s each on 8 vCPUs (AMD EPYC, Intel Xeon).", "r²SCAN+rVV10 relaxation, 4 runs (70 atoms): 92 to 468 s each on 8 vCPUs (AMD EPYC, Intel Xeon).", "r²SCAN+rVV10 forces at displaced structures, for vibrations, in the DFT code (70 atoms): 3,579 s on 8 vCPUs (Intel Xeon).", "r²SCAN+rVV10 single point (70 atoms): 1,075 s on 16 vCPUs (AMD EPYC).", "r²SCAN+rVV10 single point, 2 runs (70 atoms): 423 to 435 s each on 8 vCPUs (AMD EPYC).", "rev-vdW-DF2 relaxation, 2 runs (70 atoms): 86 to 133 s each on 8 vCPUs (AMD EPYC).", "rev-vdW-DF2 single point, 2 runs (70 atoms): 107 to 138 s each on 8 vCPUs (AMD EPYC).", "vdW-DF2 relaxation, 2 runs (70 atoms): 225 to 581 s each on 8 vCPUs (Intel Xeon).", "vdW-DF2 single point, 2 runs (70 atoms): 112 to 120 s each on 8 vCPUs (AMD EPYC).", "RPBE relaxation, 2 runs (70 atoms): 117 to 187 s each on 8 vCPUs (AMD EPYC, Intel Xeon).", "RPBE single point, 2 runs (70 atoms): 163 to 181 s each on 8 vCPUs (Intel Xeon)."]}